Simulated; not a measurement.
{"formula": "Ba4AuSi22", "space_group": "Ama2", "property": "Bader charges", "method": {"name": "r²SCAN, with Bader's analysis of the density", "program": "our DFT code", "known_error": "In our tests on over 100 crystals, our DFT code's and VASP's mean charges of an element differed by 0.01 e in the median, and by about 0.3 e at most, in perchlorates, where our DFT code's match a calculation with all the electrons."}, "notes": ["Sites are numbered by element in the order of the structure's list, and are given only where an element's atoms differ by 0.05 e or more.", "A Bader charge is not an oxidation state: in a salt it's usually smaller, and in an alloy it also counts how the atoms share the space.", "Our own script averages the atoms' charges, and gives any maximum of the density on a bond between two like atoms of a non-metal or metalloid to those atoms.", "Electrons between the atoms, as in an electride, count as an atom's unless the density has a maximum there.", "The values leave out spin–orbit coupling."], "structure": {"cell": {"a": 10.457, "b": 14.66, "c": 14.66}, "sites": [["Ba", "4a", 0, 0, 0], ["Ba", "4b", 0.25, 0.1205, 0.3532], ["Ba", "4b", 0.25, 0.2514, 0.7395], ["Ba", "4b", 0.25, 0.3658, 0.1067], ["Au", "4b", 0.25, 0.1238, 0.1132], ["Si", "4a", 0, 0, 0.4867], ["Si", "4b", 0.25, 0.0371, 0.8321], ["Si", "4b", 0.25, 0.1559, 0.9494], ["Si", "4b", 0.25, 0.3413, 0.5264], ["Si", "4b", 0.25, 0.374, 0.364], ["Si", "4b", 0.25, 0.4604, 0.6473], ["Si", "8c", 0.0553, 0.1927, 0.1783], ["Si", "8c", 0.0562, 0.3115, 0.2962], ["Si", "8c", 0.0652, 0.2475, 0.5533], ["Si", "8c", 0.0625, 0.2481, 0.9226], ["Si", "8c", 0.063, 0.4328, 0.74], ["Si", "8c", 0.0661, 0.0637, 0.738], ["Si", "8c", 0.1235, 0.4019, 0.8928], ["Si", "8c", 0.1322, 0.0942, 0.5848]], "relaxed_in": "r²SCAN", "starting_structure": "a calculated one from the Materials Project"}, "values": {"mean_charges_e": {"Ba": 1.29, "Au": -1.19, "Si": -0.18}, "charges_of_unlike_sites_e": {"Ba1": 1.34, "Ba2": 1.31, "Ba3": 1.21, "Ba4": 1.3, "Si1": -0.12, "Si2": -0.26, "Si3": 0.0, "Si4": -0.29, "Si5": -0.15, "Si6": -0.04, "Si7": -0.03, "Si8": -0.28, "Si9": -0.16, "Si10": -0.16, "Si11": -0.19, "Si12": -0.14, "Si13": -0.32, "Si14": -0.27}, "mean_basin_volumes_Å3": {"Ba": 25.8, "Au": 26.1, "Si": 19.7}}, "ground_state": {"method": "r²SCAN", "program": "our DFT code", "energy_above_hull_meV_per_atom": 40, "magnetic_order": "none"}, "run_times": {"this_property": ["Our DFT code, r²SCAN single point with Bader charges (54 atoms, 96 k-points): 1.8 min on 16 vCPUs (Intel Xeon)."]}}